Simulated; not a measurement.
{"formula": "Cs2KMn3F12", "space_group": "C2/c", "property": "band gap and magnetic moments under pressure", "method": {"name": "r²SCAN+U (U = 1.7 eV on Mn), from cells of slightly less and more volume with the shape and atoms relaxed, at 0 K", "program": "dft", "known_error": "In our tests of r²SCAN on nine mostly stiff crystals without moments, the gap's dE/d ln V was on average 1.0 eV from the measured one and its dE/dP 7 meV per GPa, though a soft crystal's error per GPa can be many times that, and those tests say nothing of a magnet's slopes."}, "notes": ["The remaining notes are on the crystal's structure and ground state.", "In our tests on five chlorides and bromides, the gap in r²SCAN with a U was up to 1.5 eV too narrow. We have tested no fluoride, whose gap may be several eV too narrow.", "r²SCAN+U can choose the wrong magnetic order, or give one to a crystal that really has none."], "caution": "The crystal's structure or ground state is in some doubt; see the notes after the results.", "values": {"gap_slope_with_pressure_meV_per_GPa": -57.4, "gap_slope_with_log_volume_eV": 1.77, "least_direct_gap_slope_with_log_volume_eV": 2.01, "log_moment_slope_with_log_volume": 0.03, "hydrostatic_bulk_modulus_GPa": 30.8}, "structure": {"cell": {"a": 13.145, "b": 7.61, "c": 12.611, "beta": 108.52}, "sites": [["Cs", "8f", 0.1912, 0.2135, 0.3244], ["K", "4e", 0, 0.7266, 0.25], ["Mn", "4a", 0, 0, 0], ["Mn", "4b", 0, 0.5, 0], ["Mn", "4c", 0.25, 0.25, 0], ["F", "8f", 0.0116, 0.0318, 0.146], ["F", "8f", 0.0519, 0.2327, 0.533], ["F", "8f", 0.0718, 0.4621, 0.1479], ["F", "8f", 0.1246, 0.4474, 0.9616], ["F", "8f", 0.164, 0.0773, 0.0354], ["F", "8f", 0.2015, 0.1842, 0.8526]], "relaxed_in": "r²SCAN+U (U = 1.7 eV on Mn)", "starting_structure": "a calculated one from the Materials Project"}, "ground_state": {"method": "r²SCAN+U", "program": "dft", "energy_above_hull_meV_per_atom": 0, "band_gap_eV": 2.0, "magnetic_order": "ferromagnetic", "kind_of_order_is_decided_in_this_method": false}, "notes_on_the_results": {"notes": ["With 2% less and more volume (steps of 0.02 in ln V), and the shape and atoms relaxed, in the same magnetic order, the pressure changes by +0.66 and −0.57 GPa, which is a bulk modulus of 30.8 GPa. Each 1% of volume changes a by 0.24%, b by 0.24% and c by 0.49%, and the angles too.", "The r²SCAN+U gap changes by −35 meV when squeezed and by +36 meV when stretched, so dE/d ln V is 1.77 eV and dE/dP is −57.4 meV per GPa.", "The least direct gap changes by −40 meV when squeezed and by +41 meV when stretched, so its dE/d ln V is 2.01 eV and its dE/dP is −65.4 meV per GPa.", "The integral of the spin density's size, which is 0.69 μB per atom, changes by −0.05% when squeezed and by +0.05% when stretched, so d ln m/d ln V is 0.03. The net moment doesn't change.", "The remaining notes are on the crystal's structure and ground state.", "The magnetic order is undecided, since the lowest states are too close to rank with confidence."]}, "run_times": {"this_property": ["r²SCAN+U relaxation in a fixed cell, 7 runs (36 atoms, 75 k-points, spin-polarised): from 47 s (2 steps) to 1.9 min (5 steps) on 16 vCPUs (AMD EPYC), summing to 9.9 min.", "r²SCAN+U single point with band energies, 3 runs (36 atoms, 75 k-points, bands at 16 k-points, spin-polarised): 38 to 73 s each on 16 vCPUs (AMD EPYC), summing to 2.5 min.", "Together these used 3.3 vCPU-hours."]}}